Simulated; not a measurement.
{"formula": "CuMn2O4", "space_group": "I4_1/amd", "property": "pair of antisites", "of": {"defect": "Cu and Mn on each other's sites", "charge": 0}, "method": {"name": "r²SCAN+U (U = 1.7 eV on Mn) supercell, relaxed in a fixed cell", "program": "dft", "known_error": "It wasn't checked against measurement; in our tests larger cells changed it by up to 0.52 eV, and may change it by more where the two atoms aren't neighbours or leave their sites."}, "notes": ["The remaining notes are on the crystal's structure and ground state.", "r²SCAN binds monovalent Cu in oxides too weakly against divalent Cu and the metal, by about 0.1 eV for each Cu atom in our test against measurement. So it makes Cu₂O unstable against CuO and Cu, though the real one is stable.", "r²SCAN+U can choose the wrong magnetic order, or give one to a crystal that really has none.", "With a U, an order of the d orbitals can distort a crystal far more than it really does."], "caution": "The crystal's structure or ground state is in some doubt; see the notes after the results.", "structure": {"origin_choice": 2, "cell": {"a": 5.797, "c": 8.796}, "sites": [["Cu", "4a", 0, 0.75, 0.125], ["Mn", "8d", 0, 0, 0.5], ["O", "16h", 0, 0.0261, 0.2574]], "relaxed_in": "r²SCAN+U (U = 1.7 eV on Mn)", "starting_structure": "a calculated one from the Materials Project"}, "values": {"energy_to_exchange_two_nearby_atoms_eV": null}, "ground_state": {"method": "r²SCAN+U", "program": "dft", "energy_above_hull_meV_per_atom": 33, "magnetic_order": "ferrimagnetic", "kind_of_order_is_decided_in_this_method": false}, "notes_on_the_results": {"notes": ["Its energy isn't settled. The crystal itself has a lower form, into which the defect lets it relax. With both atoms back on their own sites, the supercell of 84 atoms relaxes to 3 meV per atom under the crystal, or 0.25 eV in all. There O has moved furthest, by 0.16 Å, and to within 0.1 Å the space group is C2/m. In a metal, so small a gain may come from the sampling of k-points. In a supercell of 84 atoms that repeats every 10.2 Å, the calculation gave 0.11 eV for the exchange of Cu–Mn (3.42 Å). The swap is set against the supercell relaxed without it, which lies 0.25 eV under the undistorted crystal. A lone swap's energy in this crystal may be very different, so nothing here counts as a value. A learned potential (PET-OMat) gave DFT its first guess.", "The remaining notes are on the crystal's structure and ground state.", "The crystal's relaxation began in space group Fd-3m with 14 atoms in the primitive cell, and didn't keep that symmetry.", "The crystal comes out as a metal with its U, which suits insulators: a U favours moments, and an order of charges or orbitals that would open a gap can be missed."]}, "run_times": {"this_property": ["The learned potential PET-OMat, relaxations of a supercell with an antisite pair (84 atoms, 2 defect positions): 92 s on 16 vCPUs (AMD EPYC).", "r²SCAN+U relaxation in a fixed cell, 3 runs (84 atoms, 3×3×3 k-mesh, spin-polarised): from 4.1 min (8 steps) to 11 min (15 steps) on 16 vCPUs (AMD EPYC), summing to 23 min.", "r²SCAN+U single point, 6 runs (spin-polarised): from 34 s (14 atoms, 1,080 k-points) to 11 min (84 atoms, 180 k-points) on 16 vCPUs (AMD EPYC), summing to 22 min.", "r²SCAN+U single point (14 atoms, 162 k-points, spin-polarised): 26 s on 4 vCPUs (AMD EPYC).", "r²SCAN+U single point, 2 runs (84 atoms, 180 k-points, spin-polarised): 9.4 to 11 min each on 32 vCPUs (AMD EPYC).", "Together these used 23 vCPU-hours.", "Its runs, timed or not, include those on the perfect crystal."]}}